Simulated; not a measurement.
{"material": "amorphous Ti₁O₁.₄₅N₀.₃₆ on monolayer WS₂", "family": "amorphous insulators on monolayer channels", "design": {"channel": "WS2", "host": "Ti", "guest": null, "share": 0.3, "nitrogen": 0.2}, "what": "one periodic stack of amorphous Ti₁O₁.₄₅N₀.₃₆ and monolayer WS₂, with two interfaces", "formula": "Ti42W12H8N16O64S24", "method": "A stack is periodic, with one perfect trigonal prismatic sheet of 12 formula units between the two faces of a film of the insulator. The film was melted and quenched alone by the learned potential PET-MAD, with every mass set to 25 u, and four hydrogens on each face, which extra anions balance (two H₂O in an oxide). Restraints kept it within 21 Å, the anions apart, and each hydrogen on an anion near its face. That potential, with D3's dispersion, laid the sheet on the film and set the stack's height. Then r²SCAN+rVV10 relaxed its atoms for up to about eight steps at Γ, and r²SCAN at one other k-point lined up the sheet and the film's middle by the potentials at their atoms. The insulator's edges are medians over 6 cells of the glass alone, which PET-MAD quenched and r²SCAN relaxed. They are from PBE0 with 1/ε∞ of exact exchange, in one snapshot of PET-MAD's zero-point and 300 K vibrations. The sheet is cut from the 2H crystal, as r²SCAN+rVV10 relaxes that. Its edges are the free sheet's in HSE06, each moved as spin–orbit coupling moves r²SCAN's. The code is our DFT code, but for the crystal, the spin–orbit shifts and the glass's ε∞, which are VASP's.", "check_against_measurements": {"summary": "This method failed its check, against 20 barriers for holes by photoemission on MoS₂ and WS₂ of one or more layers. A change of insulator was 1.31 eV off (root mean square), where 0.5 was allowed and predicting no change gives 1.28. The values were 1.0 eV off, and the worst, one each of TiO₂ and ZnO, 2.5 eV. Three changes of channel on silica were 0.95 eV off, against 0.57. Six conduction edges by internal photoemission were from 0.4 eV too low to 1.4 eV too high. These figures are from before hydrogen was tethered to the anions in the melt. The channel's gap, which the barrier for electrons subtracts, is unchecked, as are the density, the permittivity and the bonds.", "properties": {}}, "caveats": ["The barriers rest on the dipoles of the film's faces, which the potential and the assumed amount of hydrogen set, and the standard errors leave that out. The potential feels no long-range field, and nothing keeps a film unpolarised. So a stack's barriers are for the film's middle, between faces whose own can differ by 2 eV. An insulator that is grown on a sheet may meet it quite differently, and its screening of the sheet's gap isn't included.", "A stack has a gap if r²SCAN gives it over 0.3 eV at its one k-point. The others are averaged in, and the mean is unsound if they are the majority.", "By our own rule, a cell is partly crystallised if its cations' strongest Bragg peak is over half a perfect crystal's. Glassy ones have 0.15 to 0.4 of it, and some lie between.", "The hybrid's gaps of these glasses can miss those of real films by about 2 eV either way. Silica's is 9.9 eV against a measured 8.9 (Afanas'ev and Stesmans, 2000).", "The quick quench leaves defects in some films, such as molecules of water, or silicon with under four anions."], "this_stack": {"electron_barrier_ev": 0.053, "hole_barrier_ev": 1.294, "r2scan_gap_at_one_k_point_ev": 1.806}, "mean_of_all_stacks": {"electron_barrier_ev": -0.058, "hole_barrier_ev": 1.405, "percent_with_a_gap": 100.0}, "partly_crystallised": false, "strongest_bragg_peak_of_the_cations": 0.234, "closest_pair_across_without_hydrogen": {"atoms": "S–O", "angstrom": 3.03}, "hydrogens_on_no_anion": 0, "oxygens_with_two_or_more_hydrogens": 1, "quench_ps": 14.4, "structure_from_learned_potential": {"lattice_angstrom": [[10.97, 0.0, 0.0], [-5.485, 9.5, 0.0], [0.0, 0.0, 25.166]], "sites_fractional": [["W", 0.1704, 0.6641, 0.0584], ["S", 0.8372, 0.3314, 0.9961], ["S", 0.8374, 0.3318, 0.1203], ["W", 0.3373, 0.9975, 0.0584], ["S", 0.0047, 0.6648, 0.996], ["S", 0.0042, 0.6651, 0.1203], ["W", 0.1703, 0.1643, 0.0581], ["S", 0.8375, 0.8317, 0.9959], ["S", 0.8376, 0.8319, 0.1201], ["W", 0.3374, 0.4984, 0.0579], ["S", 0.0042, 0.1648, 0.996], ["S", 0.0043, 0.1649, 0.1201], ["W", 0.5043, 0.8311, 0.0584], ["S", 0.1705, 0.4978, 0.996], ["S", 0.1708, 0.4975, 0.1202], ["W", 0.505, 0.3315, 0.0579], ["S", 0.1704, 0.9981, 0.9964], ["S", 0.1706, 0.9977, 0.1199], ["W", 0.6707, 0.6647, 0.058], ["S", 0.3372, 0.3307, 0.9959], ["S", 0.3387, 0.3321, 0.1191], ["W", 0.8372, 0.9983, 0.0581], ["S", 0.5042, 0.6648, 0.996], ["S", 0.504, 0.6644, 0.1202], ["W", 0.6706, 0.1647, 0.0582], ["S", 0.3376, 0.8301, 0.9967], ["S", 0.3373, 0.8312, 0.1205], ["W", 0.8378, 0.4984, 0.0581], ["S", 0.504, 0.1642, 0.9962], ["S", 0.5037, 0.1648, 0.1202], ["W", 0.004, 0.8309, 0.058], ["S", 0.6713, 0.4984, 0.9959], ["S", 0.6709, 0.4983, 0.1201], ["W", 0.0038, 0.3312, 0.0581], ["S", 0.6702, 0.998, 0.9961], ["S", 0.6708, 0.9985, 0.1203], ["O", 0.3158, 0.6367, 0.7218], ["Ti", 0.543, 0.5306, 0.4559], ["O", 0.0152, 0.859, 0.5859], ["O", 0.6612, 0.6644, 0.333], ["O", 0.6846, 0.9707, 0.4365], ["Ti", 0.1544, 0.4585, 0.5792], ["Ti", 0.6671, 0.8118, 0.3754], ["Ti", 0.5252, 0.9988, 0.4181], ["O", 0.4841, 0.052, 0.4817], ["Ti", 0.9623, 0.0565, 0.7698], ["N", 0.1121, 0.1287, 0.395], ["Ti", 0.2385, 0.9615, 0.7024], ["N", 0.2307, 0.352, 0.3335], ["O", 0.3737, 0.4501, 0.4891], ["O", 0.0084, 0.4995, 0.7215], ["Ti", 0.1362, 0.2242, 0.6578], ["O", 0.1944, 0.2966, 0.5798], ["O", 0.0762, 0.5837, 0.6078], ["Ti", 0.7274, 0.7413, 0.772], ["O", 0.6239, 0.1933, 0.4065], ["O", 0.8457, 0.0982, 0.8061], ["O", 0.5514, 0.7638, 0.538], ["O", 0.301, 0.8527, 0.2673], ["Ti", 0.2356, 0.0541, 0.4041], ["O", 0.5791, 0.3393, 0.6391], ["O", 0.9904, 0.1913, 0.7127], ["O", 0.7282, 0.305, 0.8216], ["N", 0.1814, 0.4669, 0.4133], ["Ti", 0.5675, 0.7223, 0.6097], ["O", 0.7809, 0.4598, 0.3414], ["O", 0.6364, 0.4284, 0.4383], ["N", 0.3549, 0.6092, 0.2987], ["O", 0.4307, 0.066, 0.6833], ["O", 0.2935, 0.3154, 0.6998], ["Ti", 0.6619, 0.4109, 0.7894], ["Ti", 0.9734, 0.6704, 0.5974], ["O", 0.1382, 0.8828, 0.4494], ["O", 0.9593, 0.6775, 0.5189], ["O", 0.2276, 0.9235, 0.7733], ["Ti", 0.7096, 0.5439, 0.6701], ["Ti", 0.8253, 0.547, 0.4684], ["Ti", 0.3089, 0.3092, 0.7717], ["O", 0.4555, 0.2799, 0.5401], ["Ti", 0.9368, 0.3235, 0.691], ["O", 0.3108, 0.7293, 0.8286], ["N", 0.906, 0.956, 0.4903], ["O", 0.9617, 0.3098, 0.5456], ["O", 0.8133, 0.2928, 0.633], ["O", 0.9145, 0.4577, 0.4427], ["Ti", 0.7059, 0.1419, 0.793], ["O", 0.7187, 0.4237, 0.7201], ["O", 0.9993, 0.0938, 0.2854], ["O", 0.3369, 0.5973, 0.5901], ["O", 0.7251, 0.5909, 0.8086], ["N", 0.1677, 0.5588, 0.5104], ["N", 0.2253, 0.808, 0.6663], ["O", 0.4475, 0.4721, 0.3901], ["Ti", 0.6103, 0.44, 0.5694], ["O", 0.9828, 0.7552, 0.3089], ["Ti", 0.1639, 0.6027, 0.6811], ["Ti", 0.4097, 0.9125, 0.629], ["O", 0.728, 0.1845, 0.7224], ["N", 0.1078, 0.4012, 0.6538], ["N", 0.3433, 0.9402, 0.3832], ["O", 0.8659, 0.6755, 0.4164], ["Ti", 0.2853, 0.2553, 0.5184], ["Ti", 0.0309, 0.8881, 0.5107], ["O", 0.748, 0.824, 0.6165], ["N", 0.118, 0.0331, 0.6805], ["N", 0.7681, 0.0609, 0.5392], ["Ti", 0.2311, 0.7778, 0.4222], ["N", 0.3537, 0.2166, 0.4444], ["Ti", 0.1802, 0.8595, 0.3139], ["Ti", 0.0465, 0.4026, 0.4666], ["Ti", 0.2279, 0.1991, 0.2909], ["O", 0.6287, 0.7206, 0.4411], ["Ti", 0.9404, 0.0836, 0.4209], ["Ti", 0.3726, 0.778, 0.3158], ["N", 0.9063, 0.8804, 0.8172], ["N", 0.231, 0.0479, 0.3248], ["O", 0.4168, 0.3476, 0.2769], ["O", 0.8469, 0.9425, 0.367], ["Ti", 0.5367, 0.2351, 0.4672], ["Ti", 0.8199, 0.3124, 0.3629], ["O", 0.9685, 0.0787, 0.613], ["O", 0.6759, 0.5706, 0.515], ["O", 0.3359, 0.8453, 0.5625], ["O", 0.4703, 0.3068, 0.7883], ["Ti", 0.3476, 0.7095, 0.5266], ["Ti", 0.3401, 0.9082, 0.8223], ["Ti", 0.3858, 0.6481, 0.7873], ["O", 0.1894, 0.1647, 0.2197], ["O", 0.8494, 0.8983, 0.7218], ["Ti", 0.6174, 0.2108, 0.6651], ["O", 0.547, 0.8714, 0.3518], ["O", 0.906, 0.2306, 0.413], ["Ti", 0.4286, 0.4886, 0.3165], ["O", 0.1003, 0.2486, 0.4801], ["Ti", 0.9694, 0.1316, 0.5433], ["O", 0.5808, 0.0996, 0.604], ["O", 0.8996, 0.7071, 0.6657], ["O", 0.5639, 0.5448, 0.6139], ["O", 0.7939, 0.523, 0.5989], ["O", 0.3861, 0.7874, 0.4546], ["O", 0.5057, 0.8289, 0.6476], ["N", 0.1918, 0.6905, 0.3538], ["O", 0.9817, 0.3953, 0.3243], ["Ti", 0.167, 0.4927, 0.341], ["Ti", 0.7548, 0.2167, 0.5634], ["Ti", 0.9368, 0.9045, 0.6522], ["O", 0.5805, 0.7539, 0.7941], ["O", 0.1453, 0.1578, 0.7938], ["O", 0.1639, 0.0685, 0.5288], ["Ti", 0.7086, 0.8984, 0.4981], ["O", 0.5273, 0.0095, 0.8043], ["Ti", 0.2491, 0.3343, 0.4113], ["N", 0.3007, 0.9731, 0.885], ["O", 0.6429, 0.6281, 0.7119], ["O", 0.7294, 0.169, 0.3161], ["O", 0.3272, 0.4662, 0.8033], ["Ti", 0.8225, 0.6364, 0.3452], ["O", 0.7002, 0.322, 0.5217], ["H", 0.9428, 0.0267, 0.3138], ["H", 0.7888, 0.1681, 0.288], ["H", 0.2675, 0.2211, 0.1964], ["H", 0.9769, 0.0447, 0.2519], ["H", 0.2699, 0.0459, 0.8856], ["H", 0.3319, 0.9618, 0.9215], ["H", 0.9798, 0.8493, 0.8153], ["H", 0.8881, 0.8863, 0.8565]]}, "structure_after_r2scan": {"lattice_angstrom": [[10.97, 0.0, 0.0], [-5.485, 9.5, 0.0], [0.0, 0.0, 25.166]], "sites_fractional": [["W", 0.1775, 0.6651, 0.0569], ["S", 0.8444, 0.3319, 0.9945], ["S", 0.8445, 0.3321, 0.1193], ["W", 0.3443, 0.9984, 0.0568], ["S", 0.0112, 0.6654, 0.9944], ["S", 0.011, 0.665, 0.1194], ["W", 0.1773, 0.1653, 0.0572], ["S", 0.8443, 0.832, 0.9946], ["S", 0.8441, 0.8318, 0.1193], ["W", 0.3445, 0.4994, 0.0567], ["S", 0.0112, 0.1654, 0.9946], ["S", 0.0107, 0.1655, 0.1194], ["W", 0.5114, 0.832, 0.057], ["S", 0.1775, 0.4987, 0.9944], ["S", 0.1778, 0.4987, 0.1193], ["W", 0.5118, 0.3322, 0.0566], ["S", 0.1762, 0.9988, 0.9952], ["S", 0.1776, 0.9975, 0.1191], ["W", 0.6775, 0.6651, 0.0568], ["S", 0.3441, 0.3319, 0.9945], ["S", 0.346, 0.3334, 0.1184], ["W", 0.8445, 0.9989, 0.0569], ["S", 0.5112, 0.6656, 0.9944], ["S", 0.5111, 0.6653, 0.1193], ["W", 0.6779, 0.1654, 0.057], ["S", 0.3446, 0.8311, 0.9947], ["S", 0.3444, 0.832, 0.1193], ["W", 0.8445, 0.4988, 0.0568], ["S", 0.5117, 0.1655, 0.9945], ["S", 0.5108, 0.1653, 0.1192], ["W", 0.0107, 0.8314, 0.057], ["S", 0.6781, 0.499, 0.9943], ["S", 0.6778, 0.4986, 0.1192], ["W", 0.011, 0.332, 0.0569], ["S", 0.6779, 0.9987, 0.9946], ["S", 0.6779, 0.9988, 0.1194], ["O", 0.3136, 0.634, 0.7218], ["Ti", 0.5412, 0.5312, 0.4564], ["O", 0.0107, 0.8577, 0.5855], ["O", 0.6589, 0.6595, 0.333], ["O", 0.6857, 0.9725, 0.4355], ["Ti", 0.1519, 0.4606, 0.5798], ["Ti", 0.6626, 0.8076, 0.3748], ["Ti", 0.5289, 0.003, 0.4167], ["O", 0.4903, 0.0536, 0.4813], ["Ti", 0.9566, 0.0566, 0.7725], ["N", 0.1062, 0.1259, 0.3971], ["Ti", 0.2401, 0.9635, 0.7028], ["N", 0.2333, 0.349, 0.3344], ["O", 0.3718, 0.4506, 0.4901], ["O", 0.0071, 0.5002, 0.722], ["Ti", 0.1339, 0.2234, 0.6584], ["O", 0.1943, 0.299, 0.5806], ["O", 0.0758, 0.5863, 0.6087], ["Ti", 0.7229, 0.74, 0.7731], ["O", 0.6239, 0.1954, 0.4058], ["O", 0.8434, 0.1049, 0.8079], ["O", 0.5502, 0.7618, 0.5381], ["O", 0.3007, 0.8518, 0.2661], ["Ti", 0.2288, 0.0513, 0.405], ["O", 0.5744, 0.3386, 0.6385], ["O", 0.9861, 0.1865, 0.7128], ["O", 0.7245, 0.3093, 0.8216], ["N", 0.1808, 0.4655, 0.4135], ["Ti", 0.5661, 0.7228, 0.6101], ["O", 0.7815, 0.4586, 0.3424], ["O", 0.634, 0.4272, 0.4386], ["N", 0.3584, 0.6038, 0.2959], ["O", 0.4311, 0.0686, 0.6845], ["O", 0.2895, 0.3152, 0.7016], ["Ti", 0.6577, 0.4123, 0.7885], ["Ti", 0.97, 0.6695, 0.5965], ["O", 0.137, 0.8808, 0.4505], ["O", 0.9561, 0.6766, 0.5188], ["O", 0.2247, 0.9218, 0.7737], ["Ti", 0.7053, 0.5429, 0.6692], ["Ti", 0.8229, 0.5465, 0.4675], ["Ti", 0.3035, 0.3079, 0.773], ["O", 0.4525, 0.2783, 0.5393], ["Ti", 0.9358, 0.3225, 0.6923], ["O", 0.3074, 0.728, 0.8288], ["N", 0.9008, 0.9537, 0.4905], ["O", 0.9607, 0.3099, 0.5463], ["O", 0.8122, 0.2923, 0.6345], ["O", 0.9127, 0.4565, 0.4425], ["Ti", 0.7018, 0.1448, 0.7947], ["O", 0.713, 0.4184, 0.7189], ["O", 0.0, 0.0977, 0.2851], ["O", 0.3353, 0.5985, 0.5905], ["O", 0.7219, 0.591, 0.8094], ["N", 0.1662, 0.5572, 0.5115], ["N", 0.2271, 0.8109, 0.6672], ["O", 0.4466, 0.4709, 0.3914], ["Ti", 0.6106, 0.4371, 0.5689], ["O", 0.9843, 0.7534, 0.3103], ["Ti", 0.1614, 0.6035, 0.6815], ["Ti", 0.412, 0.9158, 0.6288], ["O", 0.7235, 0.1836, 0.7242], ["N", 0.1039, 0.3993, 0.6545], ["N", 0.341, 0.9432, 0.3836], ["O", 0.8628, 0.6763, 0.4162], ["Ti", 0.2828, 0.2586, 0.5197], ["Ti", 0.0273, 0.8874, 0.5104], ["O", 0.7466, 0.8273, 0.6172], ["N", 0.1188, 0.0328, 0.6777], ["N", 0.7682, 0.0626, 0.5396], ["Ti", 0.2346, 0.7806, 0.4217], ["N", 0.3508, 0.215, 0.4446], ["Ti", 0.1824, 0.8583, 0.3136], ["Ti", 0.0442, 0.4009, 0.4665], ["Ti", 0.2306, 0.1973, 0.2903], ["O", 0.6264, 0.7211, 0.4411], ["Ti", 0.9316, 0.0788, 0.4201], ["Ti", 0.3735, 0.7711, 0.3125], ["N", 0.891, 0.8827, 0.8225], ["N", 0.2294, 0.0472, 0.3259], ["O", 0.4183, 0.3447, 0.2762], ["O", 0.8427, 0.9387, 0.366], ["Ti", 0.5334, 0.2345, 0.4674], ["Ti", 0.8196, 0.3127, 0.364], ["O", 0.9694, 0.0807, 0.613], ["O", 0.675, 0.5698, 0.5153], ["O", 0.3365, 0.847, 0.5627], ["O", 0.4663, 0.3065, 0.7875], ["Ti", 0.3471, 0.7097, 0.5273], ["Ti", 0.3357, 0.9067, 0.8225], ["Ti", 0.3804, 0.6453, 0.7877], ["O", 0.1895, 0.1569, 0.2192], ["O", 0.8541, 0.8975, 0.7243], ["Ti", 0.6171, 0.2139, 0.667], ["O", 0.5414, 0.868, 0.3528], ["O", 0.9031, 0.2298, 0.4145], ["Ti", 0.4314, 0.4851, 0.3165], ["O", 0.1009, 0.2519, 0.481], ["Ti", 0.9725, 0.132, 0.5433], ["O", 0.5808, 0.1012, 0.6054], ["O", 0.8959, 0.7063, 0.6645], ["O", 0.5671, 0.5477, 0.6136], ["O", 0.7926, 0.5187, 0.5989], ["O", 0.3849, 0.7881, 0.4551], ["O", 0.5041, 0.8297, 0.6483], ["N", 0.2, 0.691, 0.3521], ["O", 0.9823, 0.3931, 0.3251], ["Ti", 0.167, 0.4889, 0.3405], ["Ti", 0.7547, 0.2175, 0.5643], ["Ti", 0.9351, 0.9035, 0.6524], ["O", 0.5754, 0.7531, 0.7938], ["O", 0.1406, 0.1539, 0.7949], ["O", 0.1533, 0.0712, 0.5291], ["Ti", 0.7059, 0.9005, 0.4986], ["O", 0.5235, 0.0098, 0.8059], ["Ti", 0.2482, 0.3324, 0.412], ["N", 0.2958, 0.9786, 0.8835], ["O", 0.642, 0.6283, 0.7121], ["O", 0.7322, 0.1659, 0.3178], ["O", 0.3216, 0.4642, 0.8052], ["Ti", 0.8222, 0.6355, 0.3449], ["O", 0.6964, 0.3215, 0.5227], ["H", 0.9436, 0.027, 0.3123], ["H", 0.7944, 0.1668, 0.2905], ["H", 0.2694, 0.2138, 0.1966], ["H", 0.9804, 0.0519, 0.2509], ["H", 0.2456, 0.0348, 0.8809], ["H", 0.3417, 0.9922, 0.9195], ["H", 0.9634, 0.8506, 0.8254], ["H", 0.8634, 0.8922, 0.8602]]}, "definitions": "The barrier for holes is the channel's valence edge less the insulator's, and that for electrons is the insulator's conduction edge less the channel's. By our own rule, the glass's valence edge passes over one filled level for every 20 anions, which in oxides usually puts it 0.2 to 0.7 eV under the highest, and with nitrogen can put it further. Its conduction edge passes over up to as many empty levels that are spread over fewer than ten atoms.", "run_times": ["r²SCAN and HSE06 on the channel in our DFT code, 2 runs (3 to 12 atoms): 22 to 28 s each on 16 vCPUs (AMD EPYC, Intel Xeon).", "melt, quench and vibrations of the glass with PET-MAD, 6 runs (107 atoms): 2,569 to 3,257 s each on 4 vCPUs (AMD EPYC).", "r²SCAN relaxation of the glass in our DFT code, 6 runs (107 atoms): 249 to 757 s each on 16 vCPUs (AMD EPYC).", "levels of the glass in our DFT code, once with HSE06 and twice with dielectric-dependent PBE0, 6 runs (107 atoms): 299 to 1,063 s each on 16 vCPUs (AMD EPYC, Intel Xeon).", "melt and quench of the film with PET-MAD, 16 runs (130 atoms): 1,856 to 2,684 s each on 4 vCPUs (AMD EPYC).", "relaxation of the sheet on the film with PET-MAD and D3, 16 runs (166 atoms): 508 to 703 s each on 4 vCPUs (AMD EPYC).", "r²SCAN+rVV10 relaxation of the stack in our DFT code, 16 runs (166 atoms): 76 to 157 s each on 16 vCPUs (AMD EPYC, Intel Xeon)."]}